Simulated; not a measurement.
{"formula": "MgMn3C", "space_group": "P4mm", "property": "electric field gradients and quadrupole couplings", "method": {"name": "r²SCAN", "program": "dft", "known_error": "In our tests on 74 crystals, none a known magnet or with a U, 83 quadrupole couplings lay typically 10% from the measured ones, but small ones can be far off, and in four salts with nearly degenerate d orbitals Fe's Mössbauer splittings were mostly 1.6 to 3 times too large."}, "notes": ["The gradients are for atoms at rest. Vzz is the tensor's principal value of largest size. A coupling is the size of eQVzz/h, for the isotope's tabulated quadrupole moment Q (Stone, IAEA, INDC(NDS)-0833, 2021). A site's number counts its element's sites in the structure's order.", "The gradients are those of the magnetic state, whose order, uneven filling of the orbitals or slight distortion can give a site a gradient or an asymmetry that the structure's symmetry forbids. Where it makes a site's atoms differ, the largest is given. An NQR line leaves out the hyperfine field of that order, which would split it.", "The remaining notes are on the crystal's structure and ground state.", "r²SCAN can give a metal moments that are too large, or that the real one lacks, and can choose the wrong order.", "r²SCAN's large moments on Mn made several metals' volumes over 5% too large in our tests."], "caution": "Some of these results are doubtful; see the notes after them.", "values": {"sites": {"Mg": {"Vzz_1e21_V_per_m2": 0.04, "asymmetry": 0.0, "isotope": "25Mg", "quadrupole_coupling_size_MHz": 0.216, "highest_NQR_line_MHz": 0.065}, "Mn1": {"Vzz_1e21_V_per_m2": -11.4, "asymmetry": 0.0, "Vzz_axis": "along c (towards a neighbouring C)", "isotope": "55Mn", "quadrupole_coupling_size_MHz": 91.1, "highest_NQR_line_MHz": 27.3}, "Mn2": {"Vzz_1e21_V_per_m2": -8.91, "asymmetry": 0.1, "Vzz_axis": "at right angles to c (towards a neighbouring C)", "isotope": "55Mn", "quadrupole_coupling_size_MHz": 71.1, "highest_NQR_line_MHz": 21.3}, "C": {"Vzz_1e21_V_per_m2": -0.99, "asymmetry": 0.0}}}, "structure": {"cell": {"a": 4.124, "c": 3.937}, "sites": [["Mg", "1a", 0, 0, 0], ["Mn", "1b", 0.5, 0.5, 0.0162], ["Mn", "2c", 0.5, 0, 0.5068], ["C", "1b", 0.5, 0.5, 0.5224]], "relaxed_in": "r²SCAN", "starting_structure": "a calculated one from the Alexandria database"}, "ground_state": {"method": "r²SCAN", "program": "dft", "energy_above_hull_meV_per_atom": 6, "magnetic_order": "antiferromagnetic"}, "notes_on_the_results": {"notes": ["By Löwdin's projections, Mn1's d orbitals hold 5.75 electrons, and dxy + dx²−y² − (dxz + dyz)/2 − dz² is +0.06, with z along the axis of Vzz; Mn2's d orbitals hold 5.66 electrons, and dxy + dx²−y² − (dxz + dyz)/2 − dz² is +0.03, with z along the axis of Vzz. These counts move charge from anions to cations, so they compare only between sites with like neighbours, and to about 0.03 electron. A positive imbalance makes Vzz more positive, but uneven p orbitals, which aren't counted, often outweigh it.", "At Mg and C, a coarser mesh of k-points may change the gradient by up to a quarter, or by 0.04 × 10²¹ V/m² where it is small.", "The remaining notes are on the crystal's structure and ground state.", "The crystal's relaxation began in space group Pm-3m with 5 atoms in the primitive cell, and didn't keep that symmetry.", "Against the structure on which the magnetic orders were first compared, the lowest one's relaxation strains the crystal by up to 3.0% and shifts atoms by up to 0.05 Å."]}, "run_times": {"this_property": ["r²SCAN single point with electric field gradients, 2 runs (10 atoms, spin-polarised): 47 s (2,800 k-points) and 53 s (1,352 k-points) on 16 vCPUs.", "r²SCAN single point (10 atoms, 864 k-points, spin-polarised): 47 s on 16 vCPUs (Intel Xeon).", "Together these used 39 vCPU-minutes."]}}